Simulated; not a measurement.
{"formula": "Cs2KNpO5", "space_group": "Immm", "property": "spin–orbit splittings at the band edges", "method": {"name": "r²SCAN with spin–orbit coupling", "program": "dft", "known_error": "In our tests on 11 semiconductors with no atom heavier than tellurium, r²SCAN's split-off energies were typically 5% under the measured ones (in Carrier and Wei, arXiv:cond-mat/0403409), while its gaps are usually too narrow, and its spin splittings have had only one test against measurement (Sakano et al., arXiv:1205.3005)."}, "notes": ["The bands, and so the gap, were made self-consistent with spin–orbit coupling, with no atom moved.", "The crystal has an inversion, which with time reversal keeps every level twofold, so no band's spins are split.", "Coordinates of k are in the reciprocal axes of the conventional cell.", "The remaining notes are on the crystal's structure and ground state.", "Where empty 5f levels set the gap, that in r²SCAN can be far narrower than a hybrid functional's, and we haven't tested it against measurement.", "With spin–orbit coupling a gap in r²SCAN is usually too narrow, so it needn't be nearer the real one than the gap without."], "values": {"r²SCAN_gap_without_the_coupling_eV": 1.29, "r²SCAN_gap_with_the_coupling_eV": 0.9, "valence_top_at": "near k = (0, 0.23, 1)", "conduction_bottom_at": "zone-boundary point k = (0.5, 0, 0.5)", "valence_spin_splitting_meV": 0, "valence_spin_splitting_coefficient_α_eV_Å": 0, "conduction_spin_splitting_meV": 0, "conduction_spin_splitting_coefficient_α_eV_Å": 0}, "structure": {"cell": {"a": 4.344, "b": 6.328, "c": 13.8}, "sites": [["Cs", "4i", 0, 0, 0.2759], ["K", "2b", 0, 0.5, 0.5], ["Np", "2d", 0.5, 0, 0.5], ["O", "2c", 0.5, 0.5, 0], ["O", "8l", 0, 0.2831, 0.1003]], "relaxed_in": "r²SCAN", "starting_structure": "a calculated one from the Alexandria database"}, "ground_state": {"method": "r²SCAN", "program": "dft", "energy_above_hull_meV_per_atom": 29, "magnetic_order": "none"}, "notes_on_the_results": {"notes": ["Without the coupling, neither edge is a threefold level that lies clear of the other bands, so no split-off energy is given."]}, "run_times": {"this_property": ["r²SCAN+SOC single point with band energies (9 atoms, 48 k-points, with a search for the band edges over many further k-points): 63 s on 16 vCPUs (AMD EPYC)."]}}